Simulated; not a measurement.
{"formula": "FeNi3", "space_group": "Pm-3m", "property": "relaxed structure and ground state", "method": {"name": "PBEsol", "program": "dft", "in_general": "The crystal is relaxed with density functional theory in a plane-wave PAW code, using PBEsol, a GGA functional, with spin. DFT starts from a learned potential's guess (PET-MAD or PET-OMat) where that lies near the starting structure, and from the starting structure too where the guess goes far. A few collinear magnetic orders are tried wherever a moment survives, and the relaxation keeps the starting symmetry unless such an order lowers it. All this is at 0 K, for perfectly ordered crystals, without zero-point energy, spin–orbit coupling, a Hubbard U or long-range dispersion forces."}, "structure": {"cell": {"a": 3.489}, "sites": [["Fe", "1a", 0, 0, 0], ["Ni", "3c", 0, 0.5, 0.5]], "relaxed_in": "PBEsol", "starting_structure": "a measured one from the Crystallography Open Database", "before_relaxation": {"space_group": "Pm-3m", "cell": {"a": 3.545}, "sites": [["Fe", "1a", 0, 0, 0], ["Ni", "3c", 0, 0.5, 0.5]]}}, "values": {"volume_Å3_per_atom": 10.61, "density_g_per_cm3": 9.07, "formation_energy_eV_per_atom": -0.073, "band_gap_eV": 0.0, "magnetic_order": "ferromagnetic", "net_spin_moment_μB_per_formula_unit": 4.74, "largest_atomic_spin_moment_μB": 2.84}, "measured": ["Measured at an unlisted temperature: a = 3.545 Å (Ahmed and Bevan, Mineralogical Magazine, 1981; COD 9013941). The relaxed volume is 4.7% smaller."], "notes_on_the_results": {"notes": ["Relaxed FeNi₃: space group Pm-3m, 4 atoms in the primitive cell, 10.61 Å³ per atom, 9.07 g/cm³", "Neighbours: Fe has 12 Ni at 2.47 Å [cuboctahedron]. Ni has 4 Fe at 2.47 Å and 8 Ni at 2.47 Å [cuboctahedron]. The shortest Fe–Fe distance is 3.49 Å.", "Formation energy: −0.073 eV per atom, from hcp Fe (space group P6_3/mmc, antiferromagnetic in PBEsol, unlike the real metal; PBEsol puts this form 37 meV per atom lower than bcc Fe) and ferromagnetic fcc Ni (space group Fm-3m).", "Magnetism: ferromagnetic, with a net moment of 4.74 μB per formula unit (μ₀M = 1.302 T). The moments within atomic spheres, whose radii are about 0.4 of each atom's shortest bond and so grow with it, are Fe 2.84, Ni 0.68 μB.", "This is the lowest state found from seven collinear starts. On the structure relaxed from parallel spins, rougher runs with fewer k-points give the states these energies in meV per Fe or Ni atom, by the share of Fe–Fe pairs that are opposed: parallel, 0; 1/6 at 3.49 Å, +33; 1/3 at 3.49 Å, +58; 2/3 at 3.49 Å, +62; all at 3.49 Å, +94. With each relaxed and with the full k-points, the best other state of short period lies 57 meV per Fe or Ni atom higher. An order that turns over less often, as with two layers up and two down, or unevenly, as with one spin in four, lies closer to parallel spins, at +33 meV per Fe or Ni atom in the rougher runs, but isn't counted as the best other state. The list leaves out the state without moments, which lies at +239.", "Band gap (PBEsol): none, so it is a metal. The density of states at the Fermi level, averaged over about 0.1 eV, is 0.75 per eV per atom. Its spin polarisation is 59%, in favour of the minority spin."]}, "run_times": {"this_calculation": ["PBEsol single point, 11 runs: from 2 s (4 atoms, 686 k-points, spin-polarised, light settings) to 39 s (8 atoms, 980 k-points, spin-polarised) on 4 vCPUs, summing to 1.9 min.", "PBEsol relaxation, 2 runs (4 atoms, spin-polarised): 14 s (864 k-points, 5 steps) and 20 s (5,324 k-points, 2 steps) on 4 vCPUs (AMD EPYC).", "PBEsol relaxation (8 atoms, 980 k-points, spin-polarised, 5 steps): 27 s on 16 vCPUs (AMD EPYC).", "PBEsol single point with band energies (4 atoms, 5,324 k-points, bands at 176 k-points, spin-polarised): 19 s on 4 vCPUs (AMD EPYC).", "Together these used 18 vCPU-minutes."]}}